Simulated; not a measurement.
{"property": "core-level binding energies and their shifts (XPS)", "surface": "bare anatase TiO₂(101)", "species": "MoF6 (molybdenum hexafluoride), after a reaction on the surface. It is split into F5Mo (bonded to the surface's O and Ti) and F (bonded to the surface's Ti). Within the adsorbate 1 Mo–F bond opened. Within the slab 1 Ti–O bond opened.", "structure_from": "r²SCAN+rVV10 in our DFT code relaxed it, after a search with a learned potential. That search was for the whole adsorbate and met this product on the way, so other products may lie lower, and the barrier to it wasn't calculated. In that functional it lies at -2.15 eV from the clean slab and the free adsorbate.", "series": ["Core levels of the products of the adsorption of compounds of Mo on bare anatase TiO₂(101), changing the ligands", "Core levels of the products of the adsorption of MoF6 on bare oxides, changing the oxide"], "slab": "The slab was cut from the bulk crystal, with 4 corrugated layers, of which the lowest is held. Its back is bare and relaxed. Here its cell has 96 O, 48 Ti, Mo and 6 F in all, on 1.16 nm², which makes 0.86 of the added species per nm².", "definition": "A binding energy is the energy that takes one electron out of that atom's core shell, with the other electrons relaxed and the nuclei held, as in the main line of an X-ray photoelectron spectrum (XPS). It counts from the clean face's vacuum level, with the substrate's own lines held where they are on the clean face, as spectra are aligned in practice. A measured spectrum counts from the sample's Fermi level, and so lies several eV lower, so it's the distances between the lines here, the substrate's included, that compare with one. A shift is this line less the other, so that a positive one is a higher binding energy. Its initial-state part is the change in the depth of the shell's Kohn–Sham level without a hole, and its final-state part is the rest, which is negative where the hole is better screened. Satellites, multiplets and vibrations are left out.", "method": "Plane-wave PAW DFT in VASP 6.6.1, in r²SCAN, HSE06 and PBEsol, all on that one structure, with a cutoff of 450 eV, real-space projectors, Gaussian smearing of 0.05 eV, the Γ point, and the Coulomb kernel cut off across the vacuum. The PAW files are O, Ti_sv, Mo_sv and F. Each energy is the difference of two self-consistent total energies, with and without the hole (ΔSCF). The hole is spherical and has no spin, and the rest of the core is frozen. The runs have no spin. The electron leaves the slab. Our own classical correction turns the thin slab, with a hole in every cell, into a thick solid with one hole. It treats the hole as a charge in a layered dielectric (after Komsa and Pasquarello, Phys. Rev. Lett. 110, 095505, 2013), whose permittivity is the slab's own answer to a field in r²SCAN. With a hole the bands' fillings are held, with few or no empty bands, so VASP's warnings of too few bands and of their order are expected. The energy is minimised until a step gains under 3 meV, or for at most 16 steps (twice, if those still gain over 30), in PBEsol from the ground state's orbitals, and then in each other functional from the last one's. That aims at the state which grows out of the ground state, though where the hole pulls an empty level down, electrons can drift into it. Charges are Bader's, from critic2, and count the hole's own. They're only a rough guide to a shift, since a hole makes its atom's basin swell, and the border between two atoms of one element moves easily. So a species' gain of Bader electrons overstates what the hole draws from the slab, most of all where its atom is bonded to the surface. A bond here is a distance within about 0.4 Å of the sum of two covalent radii.", "scale": "", "known_errors": "Our lab check was on OH, water and small molecules on oxides, half of them on TiO₂. r²SCAN missed 14 measured shifts between two lines of one element in one sample by 0.30 eV on average, or 11% of their mean size (HSE06 by 0.31 eV and PBEsol by 0.29 eV), and by 1.1 at most, and had the right sign in 14 of the 14 of 0.2 eV or more. It missed 4 distances between lines of unlike elements by 0.34 eV on average, or 0.16% (HSE06 by 0.26 eV and PBEsol by 0.53 eV), and by 0.5 at most. That met our own marks. It had no case like this one, with such a species on this sort of substrate, so these values' errors may be larger. A transition metal's own line in a compound is less sure: r²SCAN missed 6 measured shifts of Ti, Cr, Fe and Co between gases by 0.45 eV on average, or 18% (HSE06 by 0.30 eV). The scale of Mo and Ti is set in a metallic crystal, and carries over to other materials less well. On such scales r²SCAN's binding energies of gases were off from measurements by -0.1 to +0.1 eV for Sn, -1.2 to -0.3 eV for Ti, -1.1 to -0.3 eV for Cr, +0.3 to +0.4 eV for Fe and +0.2 to +0.9 eV for Co (at most 0.3%), and no other element was tested. A distance between such a line and another element's has that error too, and shifts between like compounds should be surer. On the molecules by which we chose the PAW files, r²SCAN's shifts differed on average from those of all-electron PySCF, whose whole core relaxes, by 0.17 eV for Mo (3%; 4 molecules; 0.04 eV in the final-state part alone), 0.03 eV for F (3%; 8 molecules; 0.01 eV in the final-state part alone), 0.09 eV for Ti (3%; 3 molecules; 0.10 eV in the final-state part alone) and 0.03 eV for O (2%; 8 molecules; 0.05 eV in the final-state part alone). In tests on a few insulators and semiconductors, a line moved by 0.03 eV on average and 0.16 at most with the holes twice as far apart, at the same coverage (21 holes, in PBEsol); by 0.03 eV on average and 0.10 at most with a thicker slab (9 holes, in PBEsol); by 0.01 eV on average and 0.08 at most with a finer k-mesh (15 holes, in PBEsol); by 0.03 eV on average and 0.13 at most with a cutoff of 600 eV and exact projectors (9 holes, in r²SCAN). Between our thin slabs of one compound, the distance of the substrate's own lines from each other varies by up to about 0.4 eV (0.7 in SrTiO₃). No shift of a surface species from a free molecule was checked against measurements, and such a one also has the error of the face's vacuum level. The lines are for this coverage, and include the field of the species in the other cells. In three PBEsol tests outside metals, a quarter of the coverage moved a line by 0.14 to 0.37 eV, or 14 to 27% of the species' change to the vacuum level. A line also depends on its structure: bonds 0.02 Å shorter moved one molecule's Hf 4f by 0.22 eV.", "substrate": {"about": "Its own lines are of a hole on one atom near the clean slab's middle, which is only 6 Å under its outermost atoms, moved by their initial-state shifts to the mean of that element's atoms there.", "binding_energy_eV": {"Ti 2p3/2": {"r²SCAN": 463.4, "HSE06": 463.7, "PBEsol": 462.98}, "O 1s": {"r²SCAN": 535.58, "HSE06": 535.64, "PBEsol": 535.67}}, "electronic_permittivity_in_the_slab's_middle_in_r²SCAN": 5.4, "change_of_the_vacuum_level_from_the_clean_face's_in_r²SCAN_eV": 0.63}, "lines": [{"line": "Mo 3d5/2", "atom": "Mo1", "which_is": "Mo in F5Mo, bonded to 5 F, and to O of the surface", "atoms_like_it_with_itself": 1, "bond_lengths_ang": {"F": [1.81, 1.81, 1.85, 1.98, 1.98], "surface O": [1.73]}, "height_over_the_clean_face's_outermost_heavy_atom_ang": 1.9, "rerun": "So r²SCAN and HSE06 were run again from r²SCAN's own ground state, which stops sooner, with less of that transfer, and those are the values here. Where a transfer is real, the first value may be the better one. PBEsol's correction for the images takes the new dipole too. At first r²SCAN gave 239.75 eV.", "doubt": "Its energy was slow to settle, probably as electrons drifted into a level that the hole pulls down. So every functional's value may include some or all of that transfer, and a measured line may be split, or lie higher. The functionals differ by over 1 eV, which is far more than usual.", "binding_energy_eV": {"r²SCAN": 240.08, "HSE06": 241.23, "PBEsol": 239.33}, "shifts": [{"from": "free MoF6's Mo bonded to 6 F", "eV": {"r²SCAN": -3.59, "HSE06": -3.6, "PBEsol": -3.58}, "initial-state_part_in_r²SCAN_eV": -1.29, "final-state_part_in_r²SCAN_eV": -2.3}], "in_r²SCAN": {"bader_charge_without_and_with_the_hole_e": [3.08, 2.78], "species'_gain_of_bader_electrons_with_the_hole": 0.69, "correction_for_the_hole's_images_already_included_eV": 3.3}}, {"line": "F 1s", "atom": "F2", "which_is": "F, bonded to Ti of the surface", "atoms_like_it_with_itself": 1, "bond_lengths_ang": {"surface Ti": [1.78]}, "height_over_the_clean_face's_outermost_heavy_atom_ang": 1.0, "binding_energy_eV": {"r²SCAN": 689.46, "HSE06": 689.48, "PBEsol": 689.43}, "shifts": [{"from": "free MoF6's F bonded to Mo", "eV": {"r²SCAN": -3.68, "HSE06": -3.73, "PBEsol": -3.66}, "initial-state_part_in_r²SCAN_eV": -2.19, "final-state_part_in_r²SCAN_eV": -1.49}], "in_r²SCAN": {"bader_charge_without_and_with_the_hole_e": [-0.62, 0.04], "species'_gain_of_bader_electrons_with_the_hole": 0.25, "correction_for_the_hole's_images_already_included_eV": 3.3}}, {"line": "F 1s", "atom": "F3", "which_is": "F in F5Mo, bonded to Mo, and to Ti of the surface", "atoms_like_it_with_itself": 2, "bond_lengths_ang": {"Mo": [1.98], "surface Ti": [2.14]}, "height_over_the_clean_face's_outermost_heavy_atom_ang": 1.2, "binding_energy_eV": {"r²SCAN": 690.85, "HSE06": 690.92, "PBEsol": 690.75}, "shifts": [{"from": "free MoF6's F bonded to Mo", "eV": {"r²SCAN": -2.29, "HSE06": -2.29, "PBEsol": -2.35}, "initial-state_part_in_r²SCAN_eV": -1.08, "final-state_part_in_r²SCAN_eV": -1.21}], "in_r²SCAN": {"bader_charge_without_and_with_the_hole_e": [-0.69, 0.0], "species'_gain_of_bader_electrons_with_the_hole": 0.2, "correction_for_the_hole's_images_already_included_eV": 3.4}}, {"line": "F 1s", "atom": "F4", "which_is": "F in F5Mo, bonded to Mo", "atoms_like_it_with_itself": 1, "bond_lengths_ang": {"Mo": [1.85]}, "height_over_the_clean_face's_outermost_heavy_atom_ang": 3.2, "binding_energy_eV": {"r²SCAN": 690.33, "HSE06": 690.44, "PBEsol": 690.26}, "shifts": [{"from": "free MoF6's F bonded to Mo", "eV": {"r²SCAN": -2.82, "HSE06": -2.77, "PBEsol": -2.83}, "initial-state_part_in_r²SCAN_eV": -1.32, "final-state_part_in_r²SCAN_eV": -1.5}], "in_r²SCAN": {"bader_charge_without_and_with_the_hole_e": [-0.55, 0.06], "species'_gain_of_bader_electrons_with_the_hole": 0.38, "correction_for_the_hole's_images_already_included_eV": 3.63}}, {"line": "F 1s", "atom": "F5", "which_is": "F in F5Mo, bonded to Mo", "atoms_like_it_with_itself": 2, "bond_lengths_ang": {"Mo": [1.81]}, "height_over_the_clean_face's_outermost_heavy_atom_ang": 2.7, "doubt": "Its energy was slow to settle, probably as electrons drifted into a level that the hole pulls down. So every functional's value may include some or all of that transfer, and a measured line may be split, or lie higher. ", "binding_energy_eV": {"r²SCAN": 691.26, "HSE06": 691.39, "PBEsol": 691.17}, "shifts": [{"from": "free MoF6's F bonded to Mo", "eV": {"r²SCAN": -1.88, "HSE06": -1.82, "PBEsol": -1.93}, "initial-state_part_in_r²SCAN_eV": -0.33, "final-state_part_in_r²SCAN_eV": -1.55}], "in_r²SCAN": {"bader_charge_without_and_with_the_hole_e": [-0.52, 0.07], "species'_gain_of_bader_electrons_with_the_hole": 0.34, "correction_for_the_hole's_images_already_included_eV": 3.56}}, {"line": "Ti 2p3/2", "atom": "Ti6", "which_is": "surface Ti bonded to 4 O, and to F of the species", "atoms_like_it_with_itself": 1, "bond_lengths_ang": {"O": [1.85, 1.89, 1.96, 1.96], "species F": [1.78]}, "height_over_the_clean_face's_outermost_heavy_atom_ang": -0.8, "doubt": "Its energy was slow to settle, probably as electrons drifted into a level that the hole pulls down. So every functional's value may include some or all of that transfer, and a measured line may be split, or lie higher. ", "binding_energy_eV": {"r²SCAN": 463.55, "HSE06": 463.83, "PBEsol": 463.12}, "shifts": [{"from": "the substrate's own line", "eV": {"r²SCAN": 0.15, "HSE06": 0.13, "PBEsol": 0.14}, "initial-state_part_in_r²SCAN_eV": -0.23, "final-state_part_in_r²SCAN_eV": 0.38}], "in_r²SCAN": {"bader_charge_without_and_with_the_hole_e": [2.33, 2.13], "correction_for_the_hole's_images_already_included_eV": 3.09}}, {"line": "O 1s", "atom": "O7", "which_is": "surface O bonded to Ti, and to Mo of the species", "atoms_like_it_with_itself": 1, "bond_lengths_ang": {"Ti": [2.11], "species Mo": [1.73]}, "height_over_the_clean_face's_outermost_heavy_atom_ang": 0.3, "doubt": "Its energy was slow to settle, probably as electrons drifted into a level that the hole pulls down. So every functional's value may include some or all of that transfer, and a measured line may be split, or lie higher. ", "binding_energy_eV": {"r²SCAN": 537.39, "HSE06": 537.62, "PBEsol": 537.35}, "shifts": [{"from": "the substrate's own line", "eV": {"r²SCAN": 1.81, "HSE06": 1.98, "PBEsol": 1.68}, "initial-state_part_in_r²SCAN_eV": 1.38, "final-state_part_in_r²SCAN_eV": 0.43}], "in_r²SCAN": {"bader_charge_without_and_with_the_hole_e": [-0.91, -0.62], "correction_for_the_hole's_images_already_included_eV": 3.42}}, {"line": "Ti 2p3/2", "atom": "Ti8", "which_is": "surface Ti bonded to 5 O, and to F of the species", "atoms_like_it_with_itself": 2, "bond_lengths_ang": {"O": [1.81, 1.85, 1.95, 1.97, 2.07], "species F": [2.14]}, "height_over_the_clean_face's_outermost_heavy_atom_ang": -0.7, "binding_energy_eV": {"r²SCAN": 463.37, "HSE06": 463.63, "PBEsol": 462.95}, "shifts": [{"from": "the substrate's own line", "eV": {"r²SCAN": -0.03, "HSE06": -0.07, "PBEsol": -0.03}, "initial-state_part_in_r²SCAN_eV": -0.25, "final-state_part_in_r²SCAN_eV": 0.22}], "in_r²SCAN": {"bader_charge_without_and_with_the_hole_e": [2.31, 2.12], "correction_for_the_hole's_images_already_included_eV": 3.08}}], "agreement_of_the_functionals": {"shifts_whose_sign_they_agree_on": 7, "shifts_whose_sign_they_disagree_on": 0, "other_shifts_within_0.1_eV_of_zero_in_one_or_more": 1, "their_mean_span": "0.08 eV, or 4% of the shifts' mean size"}, "clean_face's_top_atoms'_binding_energies_in_r²SCAN_eV": ["O bonded to 2 Ti, 0.0 Å deep: 535.58", "Ti bonded to 5 O, 0.9 Å deep: 463.26", "O bonded to 3 Ti, 0.6 Å deep: 535.92", "Ti bonded to 6 O, 1.4 Å deep: 463.46", "O bonded to 3 Ti, 1.4 Å deep: 535.66", "O bonded to 3 Ti, 2.4 Å deep: 536.18"], "structure": {"about": "In Å, with z along the outward normal. The atoms with lines are numbered, and the rest of the species and the slab's nearest atoms follow.", "cell_ang": [[11.325, 0.0, 0.0], [0.0, 10.247, 0.0], [0.0, 0.0, 26.0]], "atoms": ["Mo1 0.00 0.00 0.00", "F2 0.00 -3.25 -0.88", "F3 -1.43 1.16 -0.75", "F4 0.00 1.36 1.26", "F5 1.30 -0.95 0.82", "Ti6 0.00 -3.33 -2.66", "O7 0.00 -0.75 -1.56", "Ti8 -1.91 2.03 -2.64", "F -1.30 -0.96 0.82", "F 1.43 1.16 -0.75", "O -1.92 3.68 -1.89", "O -2.00 2.96 -4.24", "O 0.00 -5.06 -3.33", "O 0.00 -2.03 -4.02", "O 0.00 1.68 -2.88", "O -1.94 -3.61 -2.67", "O 1.94 -3.61 -2.67", "O -3.79 1.49 -2.52", "O -1.89 0.08 -3.36", "Ti 0.00 -0.14 -3.58", "Ti 1.91 2.03 -2.64", "O 1.89 0.08 -3.36", "O 1.92 3.68 -1.89", "Ti -1.96 4.77 -3.35", "O 3.79 1.49 -2.52", "Ti 1.96 -5.47 -3.35", "Ti -3.77 -0.33 -3.32"]}, "run_times": ["the ground state of a slab in VASP, in PBEsol and then r²SCAN and then HSE06, with its answer to a field (151 atoms): 3,663 s on 16 vCPUs (AMD EPYC).", "a core hole of a slab in VASP, in PBEsol and then r²SCAN and then HSE06, 8 runs (151 atoms): 2,149 to 4,065 s each on 16 vCPUs (AMD EPYC, Intel Xeon).", "a core hole of a slab in VASP, in r²SCAN and then HSE06 (151 atoms): 2,983 s on 16 vCPUs (AMD EPYC)."]}